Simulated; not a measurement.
{"formula": "ScFeIr", "space_group": "Imma", "property": "optical response and colour of a metal", "method": {"name": "r²SCAN", "program": "dft", "known_error": "In our tests on 21 metals, its reflectance near 633 nm missed the measured one by 4 percentage points in the median, but by 19 to 28 in copper, TiN and AuAl₂, and in an earlier test by 38 in VN."}, "notes": ["The spectrum is that of independent particles, without local fields or spin–orbit coupling. The free electrons' damping isn't calculated, but taken as 0.1 eV. The transitions between bands are smeared by 0.1 eV, and their lifetimes, which would smooth peaks and dips, are left out.", "A reflectance is a flat surface's at normal incidence, and the colour is that of its mirror reflection in daylight. They and ε are means over polarisations. The film is free-standing and has that mean ε, and the sunlight is AM1.5G. The sphere is far smaller than the wavelength, and a value for a range is a mean over photon energy.", "These are the figures of the magnetic order that is given, and can change much with that order. The plasma energy and colour can be far off if the moments are false.", "The lowest plasmon is taken as the first energy at which ε₁ rises through zero with an ε₂ under 2, or under 5 if that zero is sharp.", "The remaining notes are on the crystal's structure and ground state.", "r²SCAN puts the magnetic metals Cr, Fe and Co too low in energy beside many of their compounds, so one that has been made can seem unstable, most of all where that element is among its competing phases.", "r²SCAN can give a metal moments that are too large, or that the real one lacks, and can choose the wrong order."], "values": {"unscreened_plasma_energy_of_free_electrons_eV": 4.12, "least_unscreened_plasma_energy_over_polarisations_eV": 3.95, "polarisation_of_plasmon_and_onset": "none, as they are those of the mean ε", "lowest_plasmon_eV": null, "interband_onset_eV": null, "reflectance_percent": {"450 nm": 55, "550 nm": 56, "633 nm": 57, "650 nm": 57}, "permittivity_at_633_nm": {"ε1": -0.13, "ε2": 25}, "interband_ε2": {"0.5 eV": 49, "0.75 eV": 50, "1 eV": 40, "1.25 eV": 28, "1.5 eV": 29, "2 eV": 25, "3 eV": 17, "5 eV": 8.4}, "plasmonic_quality_−ε1/ε2_at_633_nm": 0.01, "colour_CIELAB": {"L*": 80, "a*": 0, "b*": 1, "C*": 1}, "sunlight_absorbed_by_an_opaque_piece_percent": 41, "daylight_through_a_10_nm_film_percent": 19, "width_of_hyperbolic_range_eV": 0.0, "absorption_of_a_small_sphere_in_water_um2_per_um3": {"400 to 700 nm": 13, "700 to 1350 nm": 4.6}, "mean_interband_ε2_from_800_to_2500_nm": 39}, "structure": {"cell": {"a": 4.904, "b": 5.428, "c": 7.056}, "sites": [["Sc", "4e", 0, 0.25, 0.6241], ["Fe", "4c", 0.25, 0.25, 0.25], ["Ir", "4a", 0, 0, 0]], "relaxed_in": "r²SCAN", "starting_structure": "a calculated one from the Alexandria database"}, "ground_state": {"method": "r²SCAN", "program": "dft", "energy_above_hull_meV_per_atom": 76, "magnetic_order": "ferromagnetic"}, "notes_on_the_results": {"notes": ["The free electrons' plasma energy is 4.12 eV (4.3 along a, 4.0 along b and 4.0 along c). The mean ε₁ first rises through zero at 1.26 eV, but with an ε₂ of 29 that is too damped to count as a plasmon. The mean ε has no plasmon up to 24 eV.", "The mean ε₂ of the transitions between bands is already over 1 at 0.3 eV, the lowest energy that is looked at, so no onset is given.", "At 633 nm, by axis, ε is 0.94 + 25i along a, 1.6 + 20i along b and −2.9 + 31i along c. Depending on the polarisation, it reflects 57% along a, 53% along b and 62% along c, a contrast of 9 points.", "The absorption of a small sphere of it in water has no strong, clear peak between 0.5 and 5 eV, but rises to 65 μm² per μm³ by 5 eV. The sphere's plasmon needs ε₁ near −3.5 and a small ε₂.", "From 1.84 eV to 2.87 eV, ε₁ is negative for one polarisation and positive for another, and that is the widest of several such stretches. But to count as hyperbolic it has to be larger in size than ε₂ in both, and no such range is 0.05 eV wide. Within that stretch it comes nearest at 2.24 eV, where ε is −1.5 + 25i along a, 6.1 + 18i along b and −5.7 + 23i along c."]}, "run_times": {"this_property": ["r²SCAN single point with independent-particle optics (6 atoms, 1,024 k-points, 107 bands, k·p interpolation between the k-points, spin-polarised): 63 s on 16 vCPUs (AMD EPYC)."]}}